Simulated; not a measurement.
{"material": "amorphous Al₀.₇Ca₀.₃O₁.₃₅ on SiGe₃", "family": "amorphous insulators on silicon, germanium and other cubic channels", "design": {"channel": "SiGe3", "host": "Al", "guest": "Ca", "share": 0.3, "nitrogen": 0}, "what": "one cell of amorphous Al₀.₇Ca₀.₃O₁.₃₅", "formula": "Al36Ca15O69", "method": "Quenched from the melt with the learned potential PET-MAD, which also gave the vibrations, and relaxed with its cell in r²SCAN (our DFT code). The gap with vibrations is from one snapshot, so its difference from the gap at rest is noisy. A gap is at Γ. It passes over one filled level for every 20 anions, and up to as many empty ones that are spread over fewer than ten atoms. Our DFT code is version 0.2.0, and VASP is version 6.6.1, in our patched build r10. PET-MAD gives forces in two ways, as the gradient of its energy and by a quicker direct prediction, which needn't agree with it. This cell was quenched with the gradient, and the glasses in the method's own check against measurements with the direct forces. The optical permittivity is from r²SCAN in VASP.", "check_against_measurements": {"summary": "This method failed its check, against internal photoemission from one group on 12 channels and photoemission from seven groups on silicon. Between channels, a change in the insulator's conduction edge over the channel's valence edge was 0.68 eV off (root mean square), where 0.5 was allowed and predicting no change gives 0.70. A change of insulator was 0.69 eV off for electrons, against 0.64, and 0.87 for holes, against 0.92. Without silica, both were about twice as far off as predicting no change. Against internal photoemission, the conduction edges of insulators other than silica lay 0.5 eV too low on silicon, on average, and 0.5 eV too high on germanium. Barriers for holes were 0.7 eV too high on average, and Al₂O₃'s and HfO₂'s on silicon 0.9 to 2.3 eV too high. Nine of the alloy channels weren't compared, SiGe among them. The channel's gap, which the barrier for electrons subtracts, is unchecked, as are the density, the permittivity and the bonds.", "properties": {}}, "caveats": ["By our own rule, a cell is partly crystallised if its cations' strongest Bragg peak is over half a perfect crystal's. Glassy ones have 0.15 to 0.4 of it, and some lie between.", "The hybrid's gaps of these glasses can miss those of real films by about 2 eV either way. Silica's is 9.9 eV against a measured 8.9 (Afanas'ev and Stesmans, 2000)."], "quench_ps": 13.8, "partly_crystallised": false, "density_g_cm3": 2.823, "optical_permittivity_zz": 2.702, "gap_ev": {"r2scan": 4.082, "hse06": 5.11, "dielectric_dependent_pbe0": 6.989, "dielectric_dependent_pbe0_with_vibrations": 6.745}, "cations": {"Al": {"anions_around": 4.111, "median_bond_angstrom": 1.77}, "Ca": {"anions_around": 6.133, "median_bond_angstrom": 2.433}}, "largest_force_left_ev_angstrom": 0.057, "structure_from_learned_potential": {"lattice_angstrom": [[11.671, 0.0, 0.0], [0.0, 11.671, 0.0], [0.0, 0.0, 11.671]], "sites_fractional": [["Al", 0.728, 0.2805, 0.2904], ["O", 0.4918, 0.7634, 0.205], ["Al", 0.1291, 0.6831, 0.9003], ["O", 0.6171, 0.3901, 0.6398], ["O", 0.6358, 0.0243, 0.5516], ["O", 0.6856, 0.5423, 0.2679], ["O", 0.1325, 0.1221, 0.6035], ["Al", 0.7194, 0.5695, 0.1271], ["O", 0.5431, 0.1505, 0.9918], ["Al", 0.5376, 0.031, 0.0885], ["O", 0.327, 0.2641, 0.6763], ["Ca", 0.0129, 0.1397, 0.3791], ["O", 0.4137, 0.0341, 0.6116], ["O", 0.2776, 0.8602, 0.7444], ["Al", 0.2692, 0.4005, 0.338], ["O", 0.7588, 0.3816, 0.4004], ["O", 0.5811, 0.9041, 0.0071], ["O", 0.0843, 0.7359, 0.4025], ["O", 0.4608, 0.6656, 0.4166], ["O", 0.433, 0.1365, 0.4023], ["O", 0.724, 0.6069, 0.4732], ["O", 0.7845, 0.144, 0.3462], ["O", 0.8565, 0.6972, 0.3122], ["O", 0.1291, 0.3784, 0.8153], ["O", 0.6514, 0.4865, 0.022], ["Al", 0.4112, 0.9058, 0.6968], ["Ca", 0.1667, 0.1883, 0.7896], ["O", 0.7914, 0.2886, 0.1538], ["Al", 0.7705, 0.0663, 0.4836], ["Al", 0.5472, 0.4996, 0.7104], ["Ca", 0.94, 0.8421, 0.7832], ["Ca", 0.042, 0.5867, 0.2213], ["Al", 0.1437, 0.8384, 0.3033], ["O", 0.2444, 0.5669, 0.8771], ["Ca", 0.9159, 0.817, 0.4628], ["O", 0.3525, 0.0924, 0.8339], ["Al", 0.4159, 0.1547, 0.7155], ["Al", 0.449, 0.262, 0.3235], ["O", 0.911, 0.0272, 0.5229], ["O", 0.4319, 0.5432, 0.6242], ["Ca", 0.5673, 0.4781, 0.4174], ["Al", 0.6273, 0.038, 0.7018], ["Al", 0.6548, 0.9037, 0.8759], ["O", 0.0982, 0.6988, 0.7527], ["Al", 0.4187, 0.7884, 0.3329], ["O", 0.4607, 0.7731, 0.6534], ["O", 0.1917, 0.4482, 0.0889], ["O", 0.3853, 0.0401, 0.091], ["Al", 0.8135, 0.5512, 0.3559], ["O", 0.2813, 0.7867, 0.2825], ["Al", 0.914, 0.5075, 0.982], ["O", 0.0564, 0.8826, 0.6242], ["O", 0.4804, 0.4779, 0.8417], ["O", 0.8955, 0.1358, 0.9893], ["Al", 0.5112, 0.5209, 0.9817], ["Al", 0.148, 0.457, 0.9433], ["Al", 0.5634, 0.7686, 0.0767], ["Al", 0.7666, 0.6594, 0.8044], ["Al", 0.1684, 0.6226, 0.4564], ["Al", 0.7601, 0.013, 0.2607], ["O", 0.7591, 0.2074, 0.5795], ["O", 0.9668, 0.0634, 0.7679], ["Al", 0.6815, 0.2699, 0.6959], ["Al", 0.3155, 0.363, 0.0928], ["Al", 0.7677, 0.5784, 0.6093], ["O", 0.7395, 0.0162, 0.8078], ["O", 0.7493, 0.7903, 0.8698], ["O", 0.4201, 0.4684, 0.0868], ["O", 0.8704, 0.9705, 0.1663], ["O", 0.1295, 0.9876, 0.3194], ["O", 0.9656, 0.37, 0.0014], ["O", 0.1056, 0.9956, 0.0533], ["O", 0.628, 0.0297, 0.2018], ["O", 0.4839, 0.8946, 0.4099], ["O", 0.7622, 0.9284, 0.386], ["O", 0.8481, 0.4522, 0.6152], ["O", 0.1567, 0.317, 0.39], ["O", 0.544, 0.9345, 0.7749], ["Ca", 0.2709, 0.1981, 0.5079], ["Al", 0.0201, 0.0316, 0.6271], ["O", 0.488, 0.6727, 0.988], ["Ca", 0.3241, 0.6476, 0.1328], ["Ca", 0.2218, 0.0978, 0.178], ["Ca", 0.3738, 0.7025, 0.8374], ["O", 0.9565, 0.4899, 0.3588], ["O", 0.8699, 0.5684, 0.1097], ["Ca", 0.2919, 0.4452, 0.7235], ["Ca", 0.6714, 0.2922, 0.9976], ["O", 0.254, 0.7015, 0.558], ["O", 0.9657, 0.2892, 0.4941], ["O", 0.8419, 0.547, 0.8607], ["O", 0.3957, 0.3734, 0.4153], ["O", 0.2189, 0.543, 0.3315], ["O", 0.6579, 0.6014, 0.7177], ["O", 0.0474, 0.5704, 0.9576], ["O", 0.0144, 0.1763, 0.1745], ["O", 0.325, 0.2942, 0.2297], ["Al", 0.9734, 0.0515, 0.0952], ["Al", 0.4953, 0.0223, 0.4769], ["O", 0.2325, 0.7613, 0.9891], ["O", 0.016, 0.7957, 0.9492], ["Ca", 0.0005, 0.5193, 0.7186], ["O", 0.1104, 0.5087, 0.5426], ["Al", 0.173, 0.7926, 0.6605], ["O", 0.5657, 0.1734, 0.724], ["Al", 0.829, 0.3329, 0.5246], ["Al", 0.121, 0.8479, 0.0439], ["Al", 0.8501, 0.1245, 0.8422], ["Al", 0.9228, 0.2615, 0.0882], ["O", 0.2982, 0.25, 0.9977], ["O", 0.7668, 0.2498, 0.8198], ["O", 0.8538, 0.6884, 0.6758], ["O", 0.5815, 0.2965, 0.2764], ["O", 0.077, 0.7849, 0.1747], ["Al", 0.3915, 0.1367, 0.971], ["Ca", 0.6621, 0.7511, 0.3369], ["O", 0.6971, 0.7191, 0.1131], ["Al", 0.0454, 0.4058, 0.4481], ["Al", 0.409, 0.675, 0.5572], ["Ca", 0.8798, 0.7764, 0.1239]]}, "structure_after_r2scan": {"lattice_angstrom": [[11.866, 0.226, -0.065], [0.226, 11.421, -0.217], [-0.065, -0.217, 11.625]], "sites_fractional": [["Al", 0.7264, 0.285, 0.2883], ["O", 0.4863, 0.7409, 0.2027], ["Al", 0.1302, 0.6824, 0.8993], ["O", 0.6134, 0.3984, 0.6226], ["O", 0.6401, 0.0221, 0.5519], ["O", 0.6931, 0.5424, 0.2706], ["O", 0.1291, 0.1111, 0.608], ["Al", 0.7302, 0.5723, 0.1331], ["O", 0.5409, 0.1458, 0.9873], ["Al", 0.5331, 0.0324, 0.0891], ["O", 0.316, 0.2633, 0.662], ["Ca", 0.0036, 0.1344, 0.3734], ["O", 0.4153, 0.0359, 0.6031], ["O", 0.2653, 0.8744, 0.7517], ["Al", 0.2692, 0.3941, 0.3409], ["O", 0.7688, 0.3852, 0.3999], ["O", 0.5723, 0.8985, 0.0094], ["O", 0.0873, 0.7402, 0.4041], ["O", 0.4544, 0.6552, 0.43], ["O", 0.4375, 0.1283, 0.3974], ["O", 0.7257, 0.6148, 0.4787], ["O", 0.7848, 0.1471, 0.3431], ["O", 0.8602, 0.6922, 0.3177], ["O", 0.1305, 0.3797, 0.8043], ["O", 0.6606, 0.4915, 0.0285], ["Al", 0.3985, 0.9297, 0.7156], ["Ca", 0.171, 0.1893, 0.783], ["O", 0.7788, 0.2931, 0.1491], ["Al", 0.7689, 0.068, 0.4803], ["Al", 0.5494, 0.4978, 0.7207], ["Ca", 0.9365, 0.844, 0.7854], ["Ca", 0.0308, 0.6031, 0.2407], ["Al", 0.1502, 0.8435, 0.3104], ["O", 0.2514, 0.566, 0.8673], ["Ca", 0.914, 0.8144, 0.4634], ["O", 0.3652, 0.0832, 0.815], ["Al", 0.4184, 0.1654, 0.7015], ["Al", 0.4516, 0.2598, 0.3302], ["O", 0.9103, 0.0266, 0.5157], ["O", 0.425, 0.5609, 0.6632], ["Ca", 0.5713, 0.4772, 0.4176], ["Al", 0.6266, 0.0372, 0.7035], ["Al", 0.6513, 0.9079, 0.8821], ["O", 0.0976, 0.7009, 0.7533], ["Al", 0.4225, 0.7735, 0.3361], ["O", 0.4461, 0.7923, 0.659], ["O", 0.2065, 0.4549, 0.0785], ["O", 0.3828, 0.0425, 0.0827], ["Al", 0.8153, 0.5464, 0.3643], ["O", 0.2845, 0.7822, 0.2908], ["Al", 0.9243, 0.5053, 0.982], ["O", 0.0471, 0.8768, 0.6229], ["O", 0.5223, 0.4362, 0.851], ["O", 0.8867, 0.1338, 0.9878], ["Al", 0.5221, 0.5146, 0.9827], ["Al", 0.166, 0.4583, 0.9316], ["Al", 0.5602, 0.7613, 0.0777], ["Al", 0.7652, 0.6608, 0.8158], ["Al", 0.1691, 0.6222, 0.4597], ["Al", 0.7581, 0.0153, 0.2556], ["O", 0.76, 0.2105, 0.5716], ["O", 0.958, 0.0614, 0.7645], ["Al", 0.6771, 0.2763, 0.6855], ["Al", 0.3254, 0.3607, 0.0876], ["Al", 0.7612, 0.5823, 0.6159], ["O", 0.7375, 0.0152, 0.8103], ["O", 0.7528, 0.7947, 0.8888], ["O", 0.4311, 0.4607, 0.0821], ["O", 0.8704, 0.9726, 0.1631], ["O", 0.1467, 0.9984, 0.3288], ["O", 0.9635, 0.3625, 0.0015], ["O", 0.1041, 0.0004, 0.0561], ["O", 0.6258, 0.0345, 0.2001], ["O", 0.5001, 0.8825, 0.401], ["O", 0.7618, 0.9309, 0.3793], ["O", 0.8444, 0.453, 0.6206], ["O", 0.1619, 0.3061, 0.3877], ["O", 0.5453, 0.9409, 0.7789], ["Ca", 0.261, 0.1594, 0.4967], ["Al", 0.0138, 0.0297, 0.6256], ["O", 0.4917, 0.6676, 0.977], ["Ca", 0.3203, 0.6396, 0.1282], ["Ca", 0.2214, 0.1047, 0.1771], ["Ca", 0.3705, 0.7074, 0.8325], ["O", 0.9601, 0.4877, 0.3673], ["O", 0.8779, 0.5744, 0.109], ["Ca", 0.267, 0.4529, 0.686], ["Ca", 0.6609, 0.2963, 0.9811], ["O", 0.251, 0.6996, 0.5656], ["O", 0.9728, 0.2877, 0.4987], ["O", 0.8457, 0.5466, 0.8653], ["O", 0.3945, 0.3769, 0.4197], ["O", 0.2135, 0.538, 0.3341], ["O", 0.6555, 0.6045, 0.7282], ["O", 0.0531, 0.5648, 0.9466], ["O", 0.0017, 0.1802, 0.1777], ["O", 0.3315, 0.2926, 0.2258], ["Al", 0.9688, 0.0533, 0.0928], ["Al", 0.5028, 0.0135, 0.4743], ["O", 0.2288, 0.7597, 0.9931], ["O", 0.0141, 0.7966, 0.9539], ["Ca", 0.9938, 0.5205, 0.7241], ["O", 0.1171, 0.5059, 0.5457], ["Al", 0.1689, 0.797, 0.6664], ["O", 0.5647, 0.181, 0.7151], ["Al", 0.8355, 0.3326, 0.5246], ["Al", 0.1178, 0.8489, 0.0502], ["Al", 0.8441, 0.126, 0.8397], ["Al", 0.9103, 0.2643, 0.0882], ["O", 0.3007, 0.2508, 0.9823], ["O", 0.7607, 0.2526, 0.8108], ["O", 0.8468, 0.6905, 0.6869], ["O", 0.5816, 0.3014, 0.2934], ["O", 0.0765, 0.7943, 0.1821], ["Al", 0.3937, 0.1313, 0.9593], ["Ca", 0.6676, 0.7561, 0.3359], ["O", 0.6964, 0.7252, 0.1231], ["Al", 0.0518, 0.3999, 0.4495], ["Al", 0.4051, 0.6802, 0.5703], ["Ca", 0.8754, 0.7801, 0.1046]]}, "run_times": ["r²SCAN and HSE06 on the channel's crystal in our DFT code (8 atoms): 227 s on 16 vCPUs (AMD EPYC).", "melt and quench of the insulator on the channel with PET-MAD, 10 runs (245 atoms): 531 to 1,505 s each on 16 vCPUs (AMD EPYC, Intel Xeon).", "r²SCAN relaxation of the stack in our DFT code, 10 runs (245 atoms): 160 to 1,078 s each on 16 vCPUs (AMD EPYC, Intel Xeon).", "melt, quench and vibrations of the glass with PET-MAD, on its energy's gradient, 6 runs (120 atoms): 6,533 to 6,883 s each on 4 vCPUs (AMD EPYC).", "r²SCAN relaxation of the glass in our DFT code, 6 runs (120 atoms): 130 to 275 s each on 16 vCPUs (AMD EPYC, Intel Xeon).", "levels of the glass in our DFT code, once with HSE06 and twice with dielectric-dependent PBE0, 6 runs (120 atoms): 269 to 427 s each on 16 vCPUs (AMD EPYC, Intel Xeon)."]}